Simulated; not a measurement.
{"formula": "Ta2O3(TeO3)2", "space_group": "P2_1/c", "property": "point defect", "of": {"defect": "interstitial Te"}, "method": {"name": "DD-RSH-CAM supercell at one k-point, with the atoms held where r²SCAN left them after a search in PBEsol, and corrected for its size", "program": "VASP 6.6.1, with our DFT code for the band gap and the permittivities, and pydefect 0.10.1 for the correction"}, "notes": ["Charges from +6 to −4 were calculated, in a supercell of 104 atoms whose images lie 10.4 Å apart. There, at one mean-value k-point, away from Γ, VASP relaxed 34 defect structures with PBEsol, and then, with r²SCAN, the best at each charge that the defect held. A relaxation stops, often at its first step in the second functional, once it is predicted to gain under 4 meV more in the first or 8 meV in the second, and that gain is counted. One that runs out of steps may have up to 50 meV left. The size correction (after Kumagai and Oba) uses a static permittivity of 20 to 27 by axis.", "Each charge's spin was chosen at a k-point that splits degenerate levels, and in PBEsol unless another came close there, so a higher one may be the true one. Only its likeliest places were calculated, so a lower one may have been missed. Only the nearest neighbours are listed, so longer bonds may be left out.", "The remaining notes are on the crystal's structure and ground state.", "In a wide-gap oxide of Ti, V, Nb, Ta, Mo or W, the gap in r²SCAN is typically 0 to 15% below the measured edge of absorption, by our tests."], "caution": "Some of these results are doubtful; see the notes after them.", "values": {"host_band_gap_eV": 5.86, "stable_charges": null, "transition_levels": [{"charges": "+6/+4", "above_valence_band_eV": null, "below_conduction_band_eV": null}, {"charges": "+4/+2", "above_valence_band_eV": null, "below_conduction_band_eV": null}, {"charges": "+2/+1", "above_valence_band_eV": null, "below_conduction_band_eV": null}, {"charges": "+1/0", "above_valence_band_eV": null, "below_conduction_band_eV": null}, {"charges": "0/-2", "above_valence_band_eV": null, "below_conduction_band_eV": null}, {"charges": "-2/-4", "above_valence_band_eV": null, "below_conduction_band_eV": null}]}, "structure": {"cell": {"a": 7.155, "b": 7.557, "c": 14.731, "beta": 102.78}, "sites": [["Ta", "4e", 0.0538, 0.2011, 0.9329], ["Ta", "4e", 0.3671, 0.0042, 0.5986], ["Te", "4e", 0.1292, 0.6367, 0.8162], ["Te", "4e", 0.461, 0.064, 0.8338], ["O", "2a", 0, 0, 0], ["O", "2d", 0.5, 0, 0.5], ["O", "4e", 0.0946, 0.5923, 0.6886], ["O", "4e", 0.1142, 0.0977, 0.3531], ["O", "4e", 0.1751, 0.6705, 0.0526], ["O", "4e", 0.2076, 0.196, 0.5439], ["O", "4e", 0.2771, 0.0487, 0.7202], ["O", "4e", 0.2845, 0.065, 0.9104], ["O", "4e", 0.3986, 0.657, 0.8327], ["O", "4e", 0.4803, 0.1914, 0.3284]], "relaxed_in": "r²SCAN", "starting_structure": "a measured one from the Crystallography Open Database"}, "ground_state": {"method": "r²SCAN", "program": "our DFT code", "energy_above_hull_meV_per_atom": 0, "magnetic_order": "none"}, "notes_on_the_results": {"notes": ["VASP then ran DD-RSH-CAM on ten of the defect's structures and on the perfect cell, with the atoms held. Those are the states that were stable in r²SCAN or might become so, and the hybrid hasn't tested any other charge. The valence-band top is the perfect cell's highest level, moved by r²SCAN's step from its k-point to the true top, and the gap of 5.9 eV is DD-RSH-CAM's by our DFT code. These values leave out spin–orbit coupling, which narrows the ground state's gap by 0.10 eV. DD-RSH-CAM's share of exact exchange falls from 100% at short range to 23% at long range, which is the inverse of the crystal's electronic permittivity, and is half way between at 0.4 Å. Where a band edge is made of d levels whose shell isn't full, DD-RSH-CAM's gap can be far too wide: by 1 to 3 eV in the monoxides from MnO to NiO (Liu et al., 2020, J. Phys.: Condens. Matter 32, 015502). In our tests it is 0.7 eV too wide in TiO₂, whose shell is empty, and in LiCoO₂, whose cobalt has no moment, it is 6.5 eV where HSE06 gives 4.2.", "As the Fermi level rises through the gap, the defect's charge seems to go from +6 to +4, then +2, then +1, then 0, then −2, then −4. (+6/+4) isn't settled: at a charge of +5, the search for a trapped electron found only one that has at most a quarter of its orbital on any one atom, and whose depth this method can't give. Such a carrier can still be a small polaron that one atom shares with its neighbours. By r²SCAN or r²SCAN+rVV10, with the self-interaction taken out, most that we examined had over two thirds of their orbital on seven atoms. Whatever that state's energy, the charges +6 and +4 cross 1.85 eV above the valence-band top and 4.00 eV below the conduction-band bottom. The charge of +4 may not be stable at all, since the state at a charge of +5 may lie lower. (+4/+2) isn't settled, and came out 3.34 eV above the valence-band top and 2.51 eV below the conduction-band bottom. It takes more than one electron at once (negative U), and there the charge +3 lies 0.50 eV higher. (+2/+1) isn't settled, and came out 3.49 eV above the valence-band top and 2.37 eV below the conduction-band bottom. (+1/0) isn't settled, and came out 3.61 eV above the valence-band top and 2.25 eV below the conduction-band bottom. (0/−2) isn't settled, and came out 4.34 eV above the valence-band top and 1.51 eV below the conduction-band bottom. It takes more than one electron at once (negative U), and there the charge −1 lies 0.67 eV higher. (−2/−4) isn't settled, and came out 4.87 eV above the valence-band top and 0.99 eV below the conduction-band bottom. It takes more than one electron at once (negative U), and there the charge −3 lies 0.49 eV higher.", "Counting from the valence-band top, the study from r²SCAN's energies, in HSE06's gap of 4.7 eV, has (+6/+4) unsettled at 1.18 eV; (+4/+2) at 2.49 eV; (+2/0) at 2.82 eV; (0/−2) at 3.59 eV; (−2/−4) at 4.01 eV. That puts (+4/+2) 2.19 eV, (+2/0) 1.85 eV, (0/−2) 1.08 eV and (−2/−4) 0.67 eV below HSE06's conduction-band bottom.", "At a charge of +4, it has 5 O at 1.90 to 2.29 Å, and 2 Te atoms have moved 1.0 to 1.3 Å away from it. At a charge of +2, it has 4 O at 2.03 to 2.48 Å. At a charge of +6, it has 6 O at 1.91 to 2.06 Å, and one Te atom has moved 0.9 Å away from it. At a charge of +1, with one unpaired electron and 72% of the atoms' spin on one Te, it has 3 O at 2.07 to 2.52 Å. At a charge of 0, it has 2 O at 2.12 to 2.45 Å.", "At a charge of +4, DD-RSH-CAM leaves a force of 1.5 eV/Å, net of any in the perfect cell, on an atom, so that state might gain up to some tenths of an eV by relaxing.", "At a charge of +6 the correction for the cell's size is 3.0 eV. It takes the charge as a point, and hasn't been tested here at so high a charge, so what rests on that state is less sure than usual."], "on_the_method": {"known_error": "This sort of defect wasn't checked systematically, but donors' levels deeper than 0.1 eV were 0.4 eV from measured ones on average, and anion vacancies' 0.2 eV."}}, "run_times": {"this_property": ["Our DFT code, r²SCAN DFPT permittivity and Born charges with their ground state (52 atoms, 18 k-points, further k-points of its own for the field's response): 6 s on one H100 GPU.", "Our DFT code, RPA@r²SCAN dielectric matrix at one q-point with its ground state (52 atoms, 2 k-points, 3,240 empty bands, 100 eV screening cutoff): 9.8 min on 16 vCPUs (Intel Xeon).", "Our DFT code, DD-RSH-CAM single point (52 atoms, 8 k-points): 5.1 min on 32 vCPUs (Intel Xeon).", "Our DFT code, DD-RSH-CAM's screened stand-in single point with band energies (52 atoms, 8 k-points, bands at 2 k-points): 5.0 min on 32 vCPUs (Intel Xeon).", "Our DFT code, r²SCAN single point (52 atoms, 18 k-points): 15 s on 16 vCPUs (Intel Xeon).", "Our DFT code, HSE06 single point with band energies (52 atoms, 8 k-points, bands at 2 k-points): 2.1 min on 32 vCPUs (AMD EPYC).", "Our DFT code, r²SCAN single point with band energies (52 atoms, 24 k-points, bands at 4 k-points): 11 s on 16 vCPUs (AMD EPYC).", "Our DFT code, r²SCAN DFPT Γ-point phonons, permittivity and Born charges with their ground state (52 atoms, 18 k-points, further k-points of its own for the field's response): 2.8 min on 16 vCPUs (AMD EPYC).", "pydefect, finite-size charge corrections, 54 runs: 1 to 5 s each on 4 vCPUs (AMD EPYC), summing to 2.1 min.", "Its runs, timed or not, include those on the perfect crystal, and the semilocal search for the defect's structures."]}}